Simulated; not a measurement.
{"formula": "Ba2ZrO4", "space_group": "I4/mmm", "property": "point defect", "of": {"defect": "interstitial Ba"}, "method": {"name": "r²SCAN supercell at one k-point, searched from several starting structures in PBEsol, relaxed in VASP, given its energies by single points in our DFT code, corrected for its size, and set against HSE06's band edges", "program": "VASP 6.6.1 for the supercells' structures, with our DFT code for their energies, our DFT code for the band edges and the permittivity, and pydefect 0.10.1 for the correction", "known_error": "This sort of defect wasn't checked systematically, but donors' levels deeper than 0.1 eV were 0.4 eV from measured ones on average, and anion vacancies' 0.6 eV; formation energies were 0.5 eV off for Schottky and Frenkel pairs, nearly all in halides, and a like calculation of neutral oxygen vacancies was 0.8 eV off. All those tests but the oxygen vacancies' had VASP's energies for the supercells, and not our DFT code's. The cells weren't relaxed again in our DFT code, which would usually change the energies only slightly."}, "notes": ["Charges from +2 to 0 were calculated, in a supercell of 63 atoms whose images lie 11.2 Å apart. There, at one mean-value k-point, away from Γ, VASP relaxed five defect structures with PBEsol, and then, with r²SCAN, the best at each charge that the defect held. A relaxation stops, often at its first step in the second functional, once it is predicted to gain under 4 meV more in the first or 8 meV in the second, and that gain is counted. One that runs out of steps may have up to 50 meV left. The size correction (after Kumagai and Oba) uses a static permittivity of 20 to 44 by axis.", "Only its likeliest places were calculated, so a lower one may have been missed. Only the nearest neighbours are listed, so longer bonds may be left out. HSE06 often makes so wide a gap too narrow, by a few tenths of an eV or, in the widest, by over 2 eV, so levels may lie further from one edge or both than is given, and one just inside the true gap may be missed. The edges' error also passes into the formation energies of charged states, and of those with a shallow or localised carrier.", "The remaining notes are on the crystal's structure and ground state.", "The gap in r²SCAN is typically 20 to 30% too narrow, by our tests."], "caution": "Some of these results are doubtful; see the notes after them.", "values": {"host_band_gap_eV": 4.6, "stable_charges": [2, 1], "further_charges_may_be_stable": true, "transition_levels": [{"charges": "+2/+1", "above_valence_band_eV": null, "below_conduction_band_eV": null}], "formation_energy_with_fermi_level_at_valence_band_top_eV": {"+2": -3.42, "+1": null}, "formation_energy_with_fermi_level_in_mid_gap_eV": 1.18, "growth_for_these_energies": {"favours_the_defect": "most", "chemical_potentials_from_elements_at_0_K_eV": {"Ba": 0.0}, "in_equilibrium_with": ["elemental Ba"]}, "opposite_growth": {"chemical_potentials_from_elements_at_0_K_eV": {"Ba": -4.55}, "in_equilibrium_with": ["O₂ gas at 1000 K and 1 bar", "solid Ba₃Zr₂O₇ from the Materials Project"], "adds_to_formation_energy_eV": 4.55}, "unpaired_electrons": {"+2": 0, "+1": 1}}, "structure": {"cell": {"a": 4.196, "c": 13.474}, "sites": [["Ba", "4e", 0, 0, 0.3527], ["Zr", "2a", 0, 0, 0], ["O", "4c", 0, 0.5, 0], ["O", "4e", 0, 0, 0.1572]], "relaxed_in": "r²SCAN", "starting_structure": "a calculated one from the Materials Project"}, "ground_state": {"method": "r²SCAN", "program": "our DFT code", "energy_above_hull_meV_per_atom": 0, "magnetic_order": "none"}, "notes_on_the_results": {"notes": ["Aligned by the mean electrostatic potential, HSE06's valence-band top lies 0.74 eV below r²SCAN's, and its conduction-band bottom 0.24 eV above r²SCAN's, whose gap is 3.63 eV with the supercell's settings. Unless it is said below, a deep level stays put while those edges move, so its depth changes by that edge's shift.", "The formation energies and levels are from single points in our DFT code with r²SCAN, at the same k-point, on the structures that VASP relaxed: the perfect cell's and the defect's at charges of +2, +1 and 0, and also as the trapped electron distorts it. The elements' energies are our DFT code's too, as the chemical potentials are. The structures, the spins, the orbitals that decide which states count, the band masses and the relaxation that follows a capture are VASP's. So are r²SCAN's own gap and band edges above.", "It isn't known whether the defect can turn negative.", "At a charge of +2, it has 6 O at 2.58 to 2.95 Å and 4 Ba at 3.00 Å. At a charge of +1 the defect has the localised electron. 23% of its orbital is on one Ba, with 14% on another Ba and 7% on one Zr, up to 5.7 Å away. The first Ba's 6 bonds to O, of 2.58 to 2.95 Å, change by between −0.03 and +0.14 Å.", "The following capture's numbers are only for information, and aren't settled, since the energy of one of its two charges isn't. At a charge of +1 the defect can capture a hole from the valence-band top, which frees 4.27 eV. The atoms then move, by 2.1 amu^½ Å in mass-weighted distance, and give 0.82 eV to phonons, so the emission peaks at 3.46 eV. Of that relaxation, 0.41 eV is the correction for the cell's size, mostly for the ions' polarisation beyond it. The motion and its forces are only those within the cell. By the forces that set off that motion, the phonons' mean energy is 52 meV, and so the Huang–Rhys factor is 16. That makes the band 0.48 eV wide at half its height in the cold, and 0.56 eV at 300 K. The two states' parabolas cross 3.6 eV up, which is the classical barrier to capture without light. Any error in HSE06's gap passes into these energies.", "These further numbers aren't settled. A state at a charge of 0 isn't counted, since this method can't put a further, loosely held electron on the same footing as the trapped first one. If it is counted, then by r²SCAN's own states, at +2, +1 and 0, without the trapped one, (+1/0) lies 0.03 eV inside the conduction band. A carrier in a wide orbital is counted from its band edge there, and moves with it from r²SCAN to HSE06. The energy of so spread an electron depends on the cell. At its one k-point, the perfect crystal's lowest empty level lies 0.51 eV above the conduction-band bottom.", "At a charge of +1 the electron is loosely trapped. In our tests such ones came out up to 1.1 eV deeper than in HSE06, so that charge's energy and levels aren't settled. Whether a charge more negative than +1 is stable isn't known, since that turns on an energy that this method can't give.", "These numbers aren't settled, and are only for information. With the Fermi level at the valence-band top, the formation energy came out at 0.85 eV at a charge of +1 and 5.45 eV or less at 0. A bound isn't a run's energy, but that of the next charge with a weakly bound carrier added. A localised carrier's energy is from an orbital of the distorted cell without it, and moves with its band edge from r²SCAN to HSE06. Counted from the valence-band top, the runs put the level (+2/+1) at 4.27 eV.", "O₂ is taken as no richer than at 1000 K and 1 bar, and all else is at 0 K. With the Fermi level less than 1.71 eV above the valence-band top its energy is below zero, so it would form until it had pushed the Fermi level back."]}, "run_times": {"this_property": ["Our DFT code, r²SCAN single point, 6 runs: from 6 s (7 atoms, 72 k-points) to 30 s (64 atoms, 1 k-point, spin-polarised, charged cell) on 4 vCPUs, summing to 1.8 min.", "Our DFT code, HSE06 single point with band energies (7 atoms, 75 k-points, bands at 3 k-points): 19 s on 16 vCPUs (AMD EPYC).", "Our DFT code, r²SCAN single point with band energies, 2 runs (7 atoms, 147 k-points): 5 s (bands at 19 k-points) and 6 s (bands at 4 k-points) on 4 vCPUs.", "Our DFT code, r²SCAN DFPT Γ-point phonons, permittivity and Born charges with their ground state (7 atoms, 72 k-points, 72-point k-mesh for the density and further k-points of its own for the field's response): 48 s on 4 vCPUs (Intel Xeon Platinum 8259CL).", "pydefect, finite-size charge corrections, 12 runs: 2 to 3 s each on 4 vCPUs, summing to 29 s.", "Its runs, timed or not, include those on the perfect crystal, and any on an element, but not those behind its hull of competing phases."]}}